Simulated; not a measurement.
{"formula": "SiSeS", "space_group": "C2/m", "property": "surface energy and band edges", "of": {"face": "(1 0 0)", "termination": "Se, with S at 0.13 Å beneath it as cut"}, "method": {"name": "r²SCAN+rVV10 on a slab, with HSE06 for the band edges that are marked so", "program": "dft", "known_error": "In our tests on ten faces, ionisation energies were on average 0.4 eV off in HSE06 and 0.8 in r²SCAN, and up to 1.1 and 1.7 too low (MgO), and seven faces' affinities 0.3 and 0.4 eV off on average, and up to 0.9 and 1.2; the surface energy is untested."}, "notes": ["Layers, chains or molecules can stay where the learned potential left them, with forces under the limit, so the outer atoms' moves are unsure.", "The cut breaks no bond between nearest neighbours.", "The slab is bare and stoichiometric. A learned potential (PET-OMat) chose its cut and starting positions, from which r²SCAN+rVV10 relaxed it, with its middle held. A reconstruction may have been missed.", "The remaining notes are on the crystal's structure and ground state.", "The gap in r²SCAN+rVV10 is typically 20 to 30% too narrow, by our tests."], "values": {"surface_energy_J_per_m2": 0.12, "ionisation_energy_eV": 6.06, "electron_affinity_eV": 3.58, "ionisation_energy_hse06_eV": 6.45, "electron_affinity_hse06_eV": 3.3, "gap_at_face_eV": 2.49, "tensile_surface_stress_averaged_over_directions_N_per_m": 0.0, "outer_atoms_move_out_from_slab_middle_A": {"Se": 0.08}}, "structure": {"cell": {"a": 11.296, "b": 5.684, "c": 5.688, "beta": 120.38}, "sites": [["Si", "4g", 0, 0.2439, 0], ["Se", "4i", 0.3734, 0, 0.6543], ["S", "4i", 0.1137, 0, 0.9046]], "relaxed_in": "r²SCAN+rVV10", "starting_structure": "a calculated one from the Open Quantum Materials Database", "slab": {"atoms": 30, "thickness_A": 24.4, "surface_cell": {"a": 5.68, "b": 5.69, "gamma": 90.0}}}, "ground_state": {"method": "r²SCAN+rVV10", "program": "dft", "energy_above_hull_meV_per_atom": 15, "magnetic_order": "none"}, "run_times": {"this_property": ["The learned potential PET-OMat, first guess at the structure, which DFT may not use (6 atoms): 7 s on 4 vCPUs (AMD EPYC).", "The learned potential PET-OMat, screening and relaxations of candidate slabs, 3 runs (at most 128 atoms): from 28 s (1 face) to 97 s (14 faces) on 16 vCPUs (Intel Xeon), summing to 2.8 min.", "r²SCAN+rVV10 relaxation in a fixed cell, 6 runs (9 k-points, cell with vacuum): from 9 s (18 atoms, 5 steps) to 18 s (30 atoms, 4 steps) on 16 vCPUs (AMD EPYC), summing to 78 s.", "r²SCAN+rVV10 single point, 9 runs: from 9 s (6 atoms, 80 k-points) to 29 s (18 atoms, 16 k-points, cell with vacuum) on 4 vCPUs (AMD EPYC), summing to 2.6 min.", "r²SCAN+rVV10 single point, 3 runs (30 atoms, 16 k-points, cell with vacuum): 10 to 19 s each on 16 vCPUs (AMD EPYC), summing to 44 s.", "r²SCAN+rVV10 single point with band energies, 3 runs (30 atoms, 16 k-points, cell with vacuum): from 25 s (bands at 26 k-points) to 28 s (bands at 28 k-points) on 16 vCPUs (AMD EPYC), summing to 80 s.", "r²SCAN+rVV10 single point with band energies, 2 runs (6 atoms, bands at 1 k-point): 7 s (60 k-points) and 7 s (48 k-points) on 4 vCPUs (AMD EPYC).", "HSE06 single point with band energies, 2 runs (6 atoms, 60 k-points): 11 s (bands at 1 k-point) and 14 s (bands at 3 k-points) on 16 vCPUs (AMD EPYC).", "HSE06 single point, 3 runs (18 atoms, 9 k-points, cell with vacuum): 2.5 to 3.5 min each on 16 vCPUs (AMD EPYC), summing to 8.6 min.", "Together these used 4.2 vCPU-hours.", "These runs were for 3 cuts of its faces together."]}}